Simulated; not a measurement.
{"formula": "Li2TlPSe4", "space_group": "I-42m", "property": "effective masses", "method": {"name": "r²SCAN+rVV10 without spin–orbit coupling or phonons, as the bare bands' conductivity masses, averaged over each edge's carriers at 300 K", "program": "The DFT code and BoltzTraP2 26.3.1", "known_error": "In our tests against HSE06 with spin–orbit coupling, r²SCAN's mean masses were 8% off for the electrons of 12 semiconductors and 13% off for the holes of nine, which were mostly too light."}, "notes": ["A carrier's mass is the harmonic mean over directions.", "The distance to the next band is the least at one k-point, among the states within 0.1 eV of the edge.", "Coordinates of k are in the reciprocal axes of the conventional cell.", "The remaining notes are on the crystal's structure and ground state.", "The gap in r²SCAN+rVV10 is typically 20 to 30% too narrow, by our tests."], "structure": {"cell": {"a": 6.859, "c": 8.232}, "sites": [["Li", "4d", 0, 0.5, 0.25], ["Tl", "2a", 0, 0, 0], ["P", "2b", 0, 0, 0.5], ["Se", "8i", 0.1898, 0.1898, 0.3504]], "relaxed_in": "r²SCAN+rVV10", "starting_structure": "a calculated one from the Alexandria database"}, "values": {"electron_mass_mₑ": 1.1, "electron_masses_by_direction_mₑ": {"in the ab plane": 0.94, "along c": 1.6}, "electron_density_of_states_mass_mₑ": 1.3, "effective_density_of_conduction_states_at_300_K_per_cm3": 3.7e+19, "conduction_bottom_at": "zone-boundary point k = (0, 0, 1)", "distance_to_the_next_conduction_band_eV": 1.13, "hole_mass_mₑ": 0.51, "hole_masses_by_direction_mₑ": {"in the ab plane": 0.41, "along c": 0.95}, "hole_density_of_states_mass_mₑ": 2.4, "effective_density_of_valence_states_at_300_K_per_cm3": 9.5e+19, "valence_top_at": "zone-boundary point k = (0.5, 0, 0.5)", "distance_to_the_next_valence_band_eV": 0.5}, "ground_state": {"method": "r²SCAN+rVV10", "program": "dft", "energy_above_hull_meV_per_atom": 6, "magnetic_order": "none"}, "run_times": {"this_property": ["r²SCAN+rVV10 single point with band energies (8 atoms, 75 k-points, bands at 40 k-points): 17 s on 4 vCPUs (Intel Xeon).", "r²SCAN+rVV10 single point with band energies, 5 runs (8 atoms, 75 k-points): from 9 s (bands at 200 k-points) to 12 s (bands at 320 k-points) on 16 vCPUs, summing to 55 s.", "BoltzTraP2, band interpolation and Boltzmann transport (8 atoms, 3 bands, 720 irreducible k-points): 24 s on 4 vCPUs (AMD EPYC).", "Together these used 17 vCPU-minutes."]}}